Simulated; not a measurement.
{"formula": "Rb2Pt3PuO12", "space_group": "R-3m", "property": "magnetic ground state among collinear orders", "method": {"name": "r²SCAN", "program": "dft", "known_error": "On compounds of Ce, Yb and the actinides in our tests, it told rightly whether a magnet has a net moment or is an antiferromagnet in 29 of 41, and gave moments to 30 of 43 that have no magnetic order."}, "notes": ["The moments are spins alone, and a site's is that within a sphere whose radius is about 0.4 of its atom's shortest bond.", "A label such as O1 counts that element's sites, in the structure's order.", "The values with spin–orbit coupling rest on a further run, with no atom moved and the spins started along c. All the others leave it out. A small change in an actinide's spin doesn't show that the coupling matters little.", "A partly filled 5f shell has several states in r²SCAN, and a calculation can end in one that is up to 0.1 eV per atom above the lowest, with another gap and another ranking of the magnetic orders.", "The moments on plutonium are the spins alone, without the orbital moment, which opposes the spin and is usually as large or larger. The real moments on plutonium, and their order, may be quite different, or they may vanish.", "Without a U, r²SCAN can turn an insulating oxide or halide with moments into a metal.", "r²SCAN can give a metal moments that are too large, or that the real one lacks, and can choose the wrong order."], "caution": "Some of these results are doubtful; see the notes after them.", "structure": {"cell": {"a": 7.128, "c": 18.441}, "sites": [["Rb", "6c", 0, 0, 0.3807], ["Pt", "9d", 0.5, 0, 0.5], ["Pu", "3a", 0, 0, 0], ["O", "18h", 0.1325, 0.8675, 0.9381], ["O", "18h", 0.1364, 0.8636, 0.1911]], "relaxed_in": "r²SCAN", "starting_structure": "a calculated one from the Alexandria database"}, "values": {"magnetic_order": "ferromagnetic", "kind_of_order_is_decided_in_this_method": false, "net_moment_μB_per_formula_unit": 4.0, "magnetisation_T": 0.17, "site_moments_μB": {"Pt": 0.27, "Pu": 1.21, "O1": -0.06, "O2": 0.29}, "spin_polarisation_at_fermi_level_percent": -88, "whole_band_gap_of_the_insulating_spin_eV": 0.77, "with_spin_orbit": {"sizes_of_spin_moments_μB": {"Pt": 0.25, "Pu": 1.14, "O": {"from": 0.06, "to": 0.25}}, "net_spin_moment_μB_per_formula_unit": 1.58}, "without_it_on_the_same_k_points": {"sizes_of_spin_moments_μB": {"Pt": 0.27, "Pu": 1.21, "O": {"from": 0.06, "to": 0.28}}, "net_spin_moment_μB_per_formula_unit": 4.0}, "list_of_orders": [{"order": "parallel spins on Pu with Pt opposed", "energy_meV_per_magnetic_atom": 0}, {"order": "spins opposed in none of the Pu–Pu pairs at 7.13 Å and all at 7.40 Å", "energy_meV_per_magnetic_atom": 8.3}, {"order": "parallel spins", "energy_meV_per_magnetic_atom": 8.8}, {"order": "spins opposed in 2/3 of the Pu–Pu pairs at 7.13 Å and 1/3 at 7.40 Å", "energy_meV_per_magnetic_atom": 42}]}, "ground_state": {"method": "r²SCAN", "program": "dft", "energy_above_hull_meV_per_atom": 61}, "notes_on_the_results": {"notes": ["By their coarse meshes of k-points, the list's energies can be several meV off.", "The polarisation is averaged over about 0.1 eV, and is negative since it favours the minority spin.", "The magnetic order is undecided, since the lowest states are too close to rank with confidence. One of them has opposed spins and no net moment, and the values are for another.", "This is the lowest state found from ten collinear starts. The list's distances and energies, per Pu, are from rougher runs with fewer k-points, on the structure relaxed from parallel spins. With the two compared states relaxed and with the full k-points, the best other state (spins opposed in 2/3 of the pairs at 7.13 Å and 1/3 at 7.40 Å) lies 0.4 meV per Pu higher. The list leaves out further states, from +34 up.", "It is a half-metal, with its gap in the majority spin. The polarisation's average reaches an edge of that gap, so the polarisation isn't a half-metal's 100% in the other spin, and the crystal may only be near one. r²SCAN puts the filled 5f levels of plutonium too high and the empty ones too low, which can close a gap, and then makes its magnetic order and spin polarisation unreliable.", "Spin–orbit coupling takes the ground state's density of states at the Fermi level from 0.09 to 0.19 per eV per atom."]}}